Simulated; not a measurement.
{"formula": "Y6Mg2C", "space_group": "C2/m", "property": "magnetic ground state among collinear orders", "method": {"name": "r²SCAN", "program": "dft", "known_error": "On metals with no moment on V to Ni or in an f shell in our tests, it told rightly whether a magnet has a net moment or is an antiferromagnet in 4 of 7, gave moments to 7 of 18 that have no magnetic order, and made weak magnets' moments several times too large. Its competing phases and elements may have used one too. Put on one zero, their energies agreed within 0.13 meV per atom in nine of ten, but about one magnetic run in fifty ended in another state."}, "structure": {"cell": {"a": 12.21, "b": 7.086, "c": 7.066, "beta": 125.31}, "sites": [["Y", "4i", 0.2433, 0, 0.2866], ["Y", "8j", 0.0216, 0.2434, 0.7788], ["Mg", "4i", 0.2506, 0, 0.7517], ["C", "2a", 0, 0, 0]], "relaxed_in": "r²SCAN", "starting_structure": "a calculated one from the Alexandria database"}, "values": {"magnetic_order": "none", "kind_of_order_is_decided_in_this_method": true, "net_moment_μB_per_formula_unit": 0.0}, "ground_state": {"method": "r²SCAN", "program": "dft", "energy_above_hull_meV_per_atom": 8}, "notes_on_the_results": {"notes": ["No lower state came from starting with parallel spins. The first, coarse run had moments, which died in the relaxation."]}}